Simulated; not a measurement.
{"formula": "Ba(H2PO2)2", "space_group": "Ccce", "property": "large polarons", "method": {"name": "r²SCAN+rVV10, by Fröhlich's model and Feynman's solution of it, from the band masses, the Born charges and the vibrations at Γ, with the response to a field in r²SCAN", "program": "dft", "known_error": "In our tests on six simple semiconductors and halides, the electrons' coupling lay within 20% of the value that follows from measurements in five (listed by Devreese, arXiv:cond-mat/0004497) and was half of it in CuCl (whose measured phonon we took from memory), and holes, edges of d or f bands and compounds of Pb, Bi or Po weren't tested."}, "notes": ["Masses are in electron masses, at the polar phonons' energy from each band edge, and α is the Fröhlich coupling. The model leaves out short-range forces, which can trap a carrier whatever its α.", "Here k is in the reciprocal vectors of the cell that is given.", "The remaining notes are on the crystal's structure and ground state.", "The gap in r²SCAN+rVV10 is typically 20 to 30% too narrow, by our tests."], "values": {"electron_frohlich_coupling": 2.99, "electron_polaron_binding_meV": 132, "electron_polaron_mass_m_e": 1.4, "hole_frohlich_coupling": 4.66, "hole_polaron_binding_meV": 212, "hole_polaron_mass_m_e": 6.8, "mean_longitudinal_polar_phonon_meV": 42}, "structure": {"origin_choice": 2, "cell": {"a": 6.259, "b": 15.062, "c": 6.125}, "sites": [["Ba", "4a", 0, 0.25, 0.25], ["H", "16i", 0.1208, 0.0436, 0.6195], ["P", "8f", 0, 0.6021, 0.25], ["O", "16i", 0.1497, 0.1543, 0.896]], "relaxed_in": "r²SCAN+rVV10", "starting_structure": "a measured one from the Crystallography Open Database"}, "ground_state": {"method": "r²SCAN+rVV10", "program": "dft", "energy_above_hull_meV_per_atom": 53, "magnetic_order": "none"}, "notes_on_the_results": {"notes": ["ε∞ is 2.68 and ε₀ is 5.16, and 1/ε∞ − 1/ε₀, as a mean over directions, is 0.179. The longitudinal polar modes that screen most lie between 17 and 147 meV. One mean stands for them only roughly.", "Electrons, at the zone-boundary point k = (0, 1, 0): the conductivity mass is 0.76, and α uses ⟨√m⟩² = 0.76. Summed over the polar modes, α is 2.99, and with a mean phonon of 42 meV the length √(ħ/2mω) is 10.9 Å. The polaron is bound by 132 meV, and its mass is 1.4.", "Holes, at a point near k = (0, 0, 0.2): the conductivity mass is 1.7, and α uses ⟨√m⟩² = 1.8. Summed over the polar modes, α is 4.66, and with a mean phonon of 42 meV the length √(ħ/2mω) is 7.0 Å. The polaron is bound by 212 meV, and its mass is 6.8. With the band's anisotropy, the coupling adds to the polaron's mass, to first order, as α = 5.47 would in a round band. By direction and band, the masses run from about 0.91 to 6.0 or more, so one mass stands for them only roughly.", "Each band within 0.12 eV of an edge is calculated out to 0.4 Å⁻¹ from it, and interpolated smoothly between the calculated directions. The conductivity mass is from the carriers' mean squared speed in those bands, by Boltzmann's weights. Their kT is set to two fifths of the phonons' energy, so that a parabolic band's current would be carried at that energy.", "For the coupling and the range of masses, a band is taken as a parabola in each direction, which understates α and the polaron's mass where it flattens further out. Where it doesn't reach the phonons' energy, the parabola is fitted where it comes nearest to that, and is rough. In the coupling, a split-off band counts by its Boltzmann factor at 300 K, or is left out if it's over 0.04 eV away and flat in some direction. A polaron's mass is the conductivity mass times the factor that Feynman's whole solution gives for the ellipsoid that best fits its band."]}, "run_times": {"this_property": ["r²SCAN+rVV10 finite-difference Γ-point phonons with their ground state (22 atoms, 36 k-points): 55 s on 16 vCPUs (AMD EPYC).", "r²SCAN DFPT permittivity and Born charges with their ground state (22 atoms, 36 k-points, further k-points of its own for the field's response): 12 s on 16 vCPUs (AMD EPYC).", "r²SCAN+rVV10 single point with band energies, 2 runs (22 atoms, 36 k-points): 8 s (bands at 56 k-points) and 8 s (bands at 105 k-points) on 16 vCPUs (AMD EPYC).", "Together these used 22 vCPU-minutes."]}}